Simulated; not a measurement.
{"formula": "Ba3Pd2Sb3", "space_group": "Cmcm", "property": "orbital make-up of the electronic states", "method": {"name": "r²SCAN+rVV10, with Löwdin's projections of the states", "program": "our DFT code", "known_error": "In our tests on 61 crystals, our DFT code and VASP agreed within 0.05 eV on a centre and 1 point on a share nine times in ten, but another choice of orbitals often changes a share by 10 to 60% of itself, and typically moves a centre by 0.1 eV, or by 0.3 for an early metal's d and 0.7 for a metal's p."}, "notes": ["Our DFT code projects the states on free atoms' orbitals, made orthogonal by Löwdin's method, and our own script averages over energy, so counts and shares are approximate.", "A shell's centre is the mean energy of the middle 80% of its filled states, over all its element's atoms, and its marks are the means around their 10% and 90% points. Its count includes its share of the bonds, so a formally empty shell has one too.", "Energies are from the Fermi level, and states are counted down to −12 eV, or −17 for Ba 5p, Sb 5s and Sb 5p. A shell may have gaps between its marks, so its centre is a mean and needn't be a level. Weight in a distant band can pull a mark far out, and the centre too.", "Densities of states are of both spins, and are converged to about 5%, except beside narrow peaks and in dips. Those at the Fermi level are averaged over about 0.1 eV, so beside a steep edge they take in its tail.", "The rest of the states lies in shells that aren't named, such as most elements' outer s, or in no orbital, as between the atoms. Most metals' empty p shells aren't projected on, so their neighbours' counts and shares take in part of that weight.", "The empty d shell of Ba is projected on for the shares, and not for the counts.", "The d shell of Ba is wide enough to take in part of the neighbours' states, so its weight at the Fermi level can be too high.", "These states are calculated without spin–orbit coupling, which would split Ba 5p and Sb 5p."], "caution": "The crystal's structure or ground state is in some doubt; see the notes after the results.", "values": {"filled_shells": {"Ba 5p": {"electrons_per_atom": 6.0, "centre_eV": -13.64, "lower_mark_eV": -13.9, "upper_mark_eV": -13.1}, "Pd 4d": {"electrons_per_atom": 9.4, "centre_eV": -2.82, "lower_mark_eV": -3.9, "upper_mark_eV": -1.4}, "Sb 5s": {"electrons_per_atom": 1.7, "centre_eV": -9.04, "lower_mark_eV": -10.1, "upper_mark_eV": -6.0}, "Sb 5p": {"electrons_per_atom": 4.2, "centre_eV": -2.18, "lower_mark_eV": -4.3, "upper_mark_eV": -0.4}}, "states_at_the_fermi_level_per_eV_per_atom": 0.42, "mean_states_per_eV_per_atom_in_ranges_from_the_fermi_level": {"−1.5 to 0 eV": 0.74, "−0.3 to 0 eV": 0.47, "0 to 0.3 eV": 0.43, "0 to 1.5 eV": 0.4}, "shares_at_the_fermi_level_percent": {"Sb 5p": 47, "Ba 5d": 26, "Pd 4d": 19, "Sb 5s": 2, "the rest": 6}, "states_at_the_fermi_level_per_eV_per_atom_of_its_element": {"Ba 5d": 0.29, "Pd 4d": 0.32, "Sb 5s": 0.02, "Sb 5p": 0.53}}, "structure": {"cell": {"a": 4.717, "b": 12.525, "c": 16.478}, "sites": [["Ba", "4c", 0, 0.1416, 0.25], ["Ba", "8f", 0, 0.4276, 0.1043], ["Pd", "8f", 0, 0.2758, 0.5978], ["Sb", "4c", 0, 0.8385, 0.25], ["Sb", "8f", 0, 0.1526, 0.0408]], "relaxed_in": "r²SCAN+rVV10", "starting_structure": "a calculated one from the Alexandria database"}, "ground_state": {"method": "r²SCAN+rVV10", "program": "our DFT code", "energy_above_hull_meV_per_atom": 69, "magnetic_order": "none"}, "notes_on_the_results": {"notes": ["Within 1.5 eV of the Fermi level the density of states, per eV and atom and averaged over about 0.1 eV, is highest (0.98) at −1.35 eV. Within 1.5 eV of the Fermi level it is lowest (0.14) at +1.05 eV.", "The remaining notes are on the crystal's structure and ground state.", "Another structure of this formula, one from Alexandria in space group Cmcm too but with its atoms arranged differently, lies 49 meV per atom below the crystal."]}, "run_times": {"this_property": ["Our DFT code, r²SCAN+rVV10 single point with density of states, 2 runs (16 atoms, 192 k-points, 900-point k-mesh for the density of states): 1.9 to 2.6 min each on 16 vCPUs (Intel Xeon).", "Of these, the runs added for the analysis of the shells (methods run: r²SCAN+rVV10) used 42 vCPU-minutes.", "Of these, the runs added for the analysis of the Fermi level (methods run: r²SCAN+rVV10) used 31 vCPU-minutes.", "A calculation may also rest on runs that weren't added for it."]}}